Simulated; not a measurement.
{"formula": "Li3NdTm2Se6", "space_group": "C2/m", "property": "relaxed structure and formation energy", "method": {"name": "r²SCAN", "program": "our DFT code", "known_error": "On compounds of trivalent lanthanides with 4f in the core in our tests, it missed measured volumes by 1.5% and five formation enthalpies by 0.1 eV per atom on average. Its competing phases and elements may have used any of our builds. Put on one zero, their energies agreed within 0.13 meV per atom in nine of ten, but about one magnetic run in fifty ended in another state."}, "notes": ["A learned potential took the relaxation's first steps, and DFT finished it. No distortion of lower symmetry was looked for, except any that an order of spins or orbitals brings, so the crystal may be unstable against one.", "The hull is built from a list of measured and predicted phases of these elements, in the same method. Most of those were relaxed by a learned potential and then loosely by DFT, which in a few left the potential's cell as it was.", "A label such as Li1 counts that element's sites, in the structure's order.", "The formation energy is relative to bcc Li, double hcp Nd, hcp Tm (taken without spin, though weak 5d moments would lower that metal by about 25 meV per atom in r²SCAN with 4f frozen) and trigonal Se.", "Our list of phases has no other structure of this formula, so none was compared.", "Nd and Tm are calculated as trivalent, with their 4f electrons held in the core, so those moments and levels are left out. Their PAW files are pslibrary's, regenerated with an added f projector that was set by agreement with VASP.", "Holding 4f in the core leaves false steps in formation energy from one lanthanide to the next. The energy above the hull mostly cancels these steps. A frozen 4f shell overstates the lanthanides' contraction. In our r²SCAN tests against measured cells, insulators' volumes were typically 2% too large with Pr or Nd and 1 to 2% too small with Dy to Tm, against 0.5% too large with Y, La or Lu. Tm's empty 4f level may really lie below the conduction band, and narrow the gap.", "The gap in r²SCAN is typically 20 to 30% too narrow, by our tests."], "structure": {"cell": {"a": 7.048, "b": 12.215, "c": 6.903, "beta": 109.85}, "sites": [["Li", "2a", 0, 0, 0], ["Li", "4g", 0, 0.3306, 0], ["Nd", "2d", 0, 0.5, 0.5], ["Tm", "4h", 0, 0.1666, 0.5], ["Se", "4i", 0.2385, 0, 0.7527], ["Se", "8j", 0.2439, 0.1727, 0.2493]], "relaxed_in": "r²SCAN", "before_relaxation": {"source": "a calculated one from the Alexandria database", "space_group": "C2/m", "cell": {"a": 7.074, "b": 12.257, "c": 6.915, "beta": 109.92}, "sites": [["Li", "2a", 0, 0, 0], ["Li", "4g", 0, 0.332, 0], ["Nd", "2d", 0, 0.5, 0.5], ["Tm", "4h", 0, 0.1666, 0.5], ["Se", "4i", 0.24, 0, 0.7546], ["Se", "8j", 0.2435, 0.1724, 0.2474]]}}, "values": {"formation_energy_eV_per_atom": -1.942, "energy_above_hull_meV_per_atom": 5, "band_gap_eV": 1.96, "gap_is_direct": false, "least_direct_gap_eV": 2.47, "density_g_per_cm3": 5.8, "volume_Å3_per_atom": 23.29, "magnetic_order_without_4f_moments": "none", "dimensions_of_bonding": 3, "is_polar": false, "nearest_neighbours_Å": {"Li–Se": 2.76, "Tm–Se": 2.82, "Nd–Se": 2.93}, "neighbours": {"Li1": "6 Se (2 at 2.77 and 4 at 2.89 Å) [LiSe₆ octahedron, angles 86 to 94°]", "Li2": "6 Se (2 at 2.76, 2 at 2.89 and 2 at 2.91 Å) [LiSe₆ octahedron]", "Nd": "6 Se (4 at 2.93 and 2 at 2.94 Å) [NdSe₆ octahedron]", "Tm": "6 Se (2 at 2.82 and 4 at 2.83 Å) [TmSe₆ octahedron]", "Se1": "3 Li (1 at 2.77 and 2 at 2.91 Å), 2 Tm at 2.83 Å and 1 Nd at 2.94 Å", "Se2": "3 Li (1 at 2.76 and 2 at 2.89 Å), 2 Tm at 2.82 and 2.83 Å and 1 Nd at 2.93 Å"}, "shortest_distances_of_other_pairs_Å": {"Li–Tm": 3.99}, "lowest_mixture_of_other_formulas": [{"formula": "LiTmSe2", "space_group": "R-3m", "share_of_atoms": 0.667, "formation_energy_eV_per_atom": -1.961, "structure_is_by_analogy": true}, {"formula": "Nd2Se3", "space_group": "Pnma", "share_of_atoms": 0.208, "formation_energy_eV_per_atom": -2.213, "structure_is_by_analogy": true}, {"formula": "Li2Se", "space_group": "Fm-3m", "share_of_atoms": 0.125, "formation_energy_eV_per_atom": -1.429, "structure_is_from": "the Materials Project"}], "energy_above_that_mixture_meV_per_atom": 5}, "notes_on_the_results": {"notes": ["Through its 6 Se, each Li shares edges with 6 Li, 2 Nd and 4 Tm, and corners with 2 Nd and 4 Tm. Through its 6 Se, Nd shares edges with 6 Li and 6 Tm, and corners with 6 Li. Through its 6 Se, Tm shares edges with 6 Li, 3 Nd and 3 Tm, and corners with 6 Li.", "No moments survive from a start with parallel spins.", "The band gap is indirect, from Γ to the zone-boundary point k = (0, 1, 0). The least direct gap lies at the zone-boundary point k = (0.5, 0.5, −0.5). Here k is in the reciprocal axes of the conventional cell."]}, "run_times": {"relaxation_and_ground_state": ["The learned potential PET-OMat, first guess at the structure, which DFT may not use (12 atoms): 11 s on 4 vCPUs (AMD EPYC).", "Our DFT code, r²SCAN single point, 2 runs (12 atoms): 11 s (135 k-points) and 21 s (36 k-points, spin-polarised) on 4 vCPUs.", "Our DFT code, r²SCAN relaxation (12 atoms, 36 k-points, 5 steps): 8 s on 4 vCPUs (AMD EPYC).", "Our DFT code, r²SCAN single point with band energies (12 atoms, 36 k-points, bands at 65 k-points): 6 s on 16 vCPUs (AMD EPYC).", "Our DFT code, r²SCAN single point with band energies, 3 runs (12 atoms, 36 k-points): from 7 s (bands at 15 k-points) to 10 s (bands at 32 k-points) on 4 vCPUs (AMD EPYC), summing to 25 s.", "Together these used 6.7 vCPU-minutes."]}}